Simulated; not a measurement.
{"formula": "Tl2ReF7", "space_group": "C2/c", "property": "a calculation that gave no result", "of": {"calculation": "magnetocrystalline anisotropy", "settings": {"functional": "r2SCAN", "self-consistent": false}}, "method": {"name": "magnetocrystalline anisotropy, for the crystal as relaxed in r²SCAN", "program": "dft"}, "notes": ["The remaining notes are on the crystal's structure and ground state.", "With spin–orbit coupling a gap in r²SCAN is usually too narrow, so it needn't be nearer the real one than the gap without.", "The magnetic orders were compared without spin–orbit coupling, which is strong on Re, and can change which is lowest.", "r²SCAN can choose the wrong magnetic order, or give one to a crystal that really has none."], "caution": "The crystal's structure or ground state is in some doubt; see the notes after the results.", "structure": {"cell": {"a": 14.302, "b": 6.365, "c": 10.134, "beta": 134.69}, "sites": [["Tl", "8f", 0.1613, 0.1939, 0.2428], ["Re", "4e", 0, 0.711, 0.25], ["F", "4e", 0, 0.4048, 0.25], ["F", "8f", 0.079, 0.0386, 0.9097], ["F", "8f", 0.0882, 0.3006, 0.6669], ["F", "8f", 0.1628, 0.378, 0.9931]], "relaxed_in": "r²SCAN", "starting_structure": "a calculated one from the Alexandria database"}, "ground_state": {"method": "r²SCAN", "program": "dft", "energy_above_hull_meV_per_atom": 3, "magnetic_order": "ferromagnetic", "kind_of_order_is_decided_in_this_method": false}, "notes_on_the_results": {"notes": ["The anisotropy is not settled, since second variation couldn't be solved, and self-consistent runs alone aren't made for an order of so low a symmetry. The finest k-mesh has 36 points, with a smearing of 0.05 eV.", "The remaining notes are on the crystal's structure and ground state.", "The magnetic order is undecided, since the lowest states are too close to rank with confidence.", "The gap depends on the order: in r²SCAN and on the same k-points, another state, with opposed spins and no net moment, has a gap that is 0.08 eV wider.", "Without a U, the gap in r²SCAN of a compound with moments on an open d shell can be several times too narrow."]}, "run_times": {"this_calculation": ["r²SCAN single point with force-theorem magnetic anisotropy, stopped by an error (20 atoms, 36 k-points, spin-polarised): 41 s on 16 vCPUs (Intel Xeon).", "r²SCAN single point (20 atoms, 36 k-points, spin-polarised): 31 s on 4 vCPUs (Intel Xeon).", "pymatgen, Ewald sums of magnetic dipoles: 1 s on 4 vCPUs (Intel Xeon).", "Together these used 13 vCPU-minutes."]}}